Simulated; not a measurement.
{"series": "Sharp joins of Cu and Mo", "what_changes": "their faces or their orientation, and with those the strains of the match", "about": "These values are gathered from the members' own records, and the series may have further members that aren't given here. A pair of members is compared in the methods that have both. The methods disagree on it if two put it in opposite orders, each by more than any stated margin, and it's otherwise too close to tell if one is within that margin. Signs are counted likewise. A percentage is null where the mean size is within the margin. Agreement between methods doesn't show that they're right.", "quantities": [{"quantity": "the specific resistance at 300 K, in fΩ m²", "methods_and_checks": ["Landauer transmission at zero bias between perfect leads, by plane-wave DFT, with every method on one structure. The value is 1/G − (1/G₁ + 1/G₂)/2, where G₁ and G₂ are the ballistic conductances of the two leads alone. This method missed its lab check. On sharp joins of 27 pairs of elemental metals, the main method differed from the resistances measured in cold, mostly sputtered multilayers by a factor of 1.8 on average, with 16 too high, and several off by over threefold. A magnet counted by a quarter of the sum of its two spins' resistances. Without the 4 pairs that mix most in those samples the mean factor was 1.6. Where two pairs' measurements differ by over 75%, it ordered them rightly 83% of the time. Through a layer of h-BN it was many orders of magnitude under the one measurement, whose transferred sheet may not have been in clean contact. We found no usable measurement for a conducting liner, a residue or a compound's join."], "members": [{"member": "Cu(001) | Mo(001)", "note": "8:5 cells of Cu:Mo, with their closest rows 18° apart and strains of up to 0.8%. Other forms, in r²SCAN: 0.815 (0.03 J/m² higher).", "r²SCAN": 1.03, "PBEsol": 1.01, "LAK": 1.06}, {"member": "Cu(111) | Mo(001)", "note": "9:5 cells of Cu:Mo, with their closest rows 16° apart and strains of up to 1.1%. Other forms, in r²SCAN: 0.841 (0.03 J/m² higher).", "r²SCAN": 0.816, "PBEsol": 0.803, "LAK": 0.829}, {"member": "Cu(111) | Mo(110)", "note": "10:8 cells of Cu:Mo, with their closest rows 6° apart and strains of up to 0.9%.", "r²SCAN": 1.46, "PBEsol": 1.39, "LAK": 1.53}, {"member": "Cu(111) | Mo(110), in a second orientation", "note": "11:9 cells of Cu:Mo, with their closest rows 5° apart and strains of up to 1.0%. Other forms, in r²SCAN: 1.44 (0.02 J/m² higher).", "r²SCAN": 1.41, "PBEsol": 1.35, "LAK": 1.48}], "agreement": {"margin": 0.02, "all methods": {"on_each_member's_sign": {"agree": 4, "disagree": 0}, "on_each_pair's_order": {"agree": 6, "disagree": 0}}, "PBEsol against r²SCAN": {"on_each_member's_sign": {"agree": 4, "disagree": 0}, "on_each_pair's_order": {"agree": 6, "disagree": 0}, "mean_difference": -0.0407, "mean_absolute_difference_as_percent_of_the_mean_size": 3.5, "mean_absolute_difference_in_changes_between_members_as_percent_of_their_mean_size": 9.1}, "LAK against r²SCAN": {"on_each_member's_sign": {"agree": 4, "disagree": 0}, "on_each_pair's_order": {"agree": 6, "disagree": 0}, "mean_difference": 0.0458, "mean_absolute_difference_as_percent_of_the_mean_size": 3.9, "mean_absolute_difference_in_changes_between_members_as_percent_of_their_mean_size": 9.1}}}, {"quantity": "the work of adhesion (the least, where several interfaces were parted), in J/m²", "methods_and_checks": ["Plane-wave DFT, at 0 K, with the other methods as single points. Works of adhesion missed our lab check, on 12 similar pairs, nearly all with Cu. Clean cells at 0 K differed from the measurements, most of which were made hot, by 99% of their size on average (10 too high)."], "members": [{"member": "Cu(001) | Mo(001)", "note": "8:5 cells of Cu:Mo, with their closest rows 18° apart and strains of up to 0.8%.", "r²SCAN": 3.38, "PBEsol": 3.61, "RPBE": 2.67}, {"member": "Cu(111) | Mo(001)", "note": "9:5 cells of Cu:Mo, with their closest rows 16° apart and strains of up to 1.1%.", "r²SCAN": 3.32, "PBEsol": 3.56, "RPBE": 2.63}, {"member": "Cu(111) | Mo(110)", "note": "10:8 cells of Cu:Mo, with their closest rows 6° apart and strains of up to 0.9%.", "r²SCAN": 3.58, "PBEsol": 3.82, "RPBE": 2.85}, {"member": "Cu(111) | Mo(110), in a second orientation", "note": "11:9 cells of Cu:Mo, with their closest rows 5° apart and strains of up to 1.0%.", "r²SCAN": 3.6, "PBEsol": 3.84, "RPBE": 2.86}], "agreement": {"margin": 0.05, "all methods": {"on_each_member's_sign": {"agree": 4, "disagree": 0}, "on_each_pair's_order": {"agree": 4, "disagree": 0, "too_close_to_tell": 2}}, "PBEsol against r²SCAN": {"on_each_member's_sign": {"agree": 4, "disagree": 0}, "on_each_pair's_order": {"agree": 4, "disagree": 0, "too_close_to_tell": 2}, "mean_difference": 0.237, "mean_absolute_difference_as_percent_of_the_mean_size": 6.8, "mean_absolute_difference_in_changes_between_members_as_percent_of_their_mean_size": 2.9}, "RPBE against r²SCAN": {"on_each_member's_sign": {"agree": 4, "disagree": 0}, "on_each_pair's_order": {"agree": 4, "disagree": 0, "too_close_to_tell": 2}, "mean_difference": -0.718, "mean_absolute_difference_as_percent_of_the_mean_size": 20.7, "mean_absolute_difference_in_changes_between_members_as_percent_of_their_mean_size": 16.3}}}]}